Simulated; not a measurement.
{"formula": "K2PbSnTe4", "space_group": "I-42m", "property": "refractive index and optical absorption", "method": {"name": "r²SCAN+rVV10 by independent particles, moved to HSE06's gap, without excitons, local fields, phonons or spin–orbit coupling", "program": "dft", "known_error": "In our tests on 54 crystals with direct gaps over 1.2 eV, it missed the refractive index measured below the gap by 3% on average, while Abbe numbers were about a quarter too high, and absorption near the edge was often only half the measured."}, "notes": ["If p, d or f levels of Pb and Te form a band edge, spin–orbit coupling mixes them, which can brighten a weak or forbidden transition, though not one that parity forbids.", "The onsets share the error of HSE06's gap. In our tests on 56 compounds of Tl, Pb or Bi, HSE06 without spin–orbit coupling missed the measured gap by 0.5 eV on average, and was usually too wide.", "Coordinates of k are in the reciprocal axes of the conventional cell.", "The remaining notes are on the crystal's structure and ground state.", "Without spin–orbit coupling, the gap in r²SCAN+rVV10 of a compound of Pb, Bi or Po can be far wider than the real one, as it is in PbTe and Bi₂Te₃.", "With spin–orbit coupling a gap in r²SCAN+rVV10 is usually too narrow, so it needn't be nearer the real one than the gap without."], "caution": "Some of these results are doubtful; see the notes after them.", "values": {"refractive_index_at_long_wavelengths": 2.96, "electronic_permittivity": 8.75, "refractive_index_at_589_nm": 3.61, "refractive_index_at_589_nm_by_polarisation": {"across c": 3.49, "along c": 4.02}, "birefringence_at_long_wavelengths": 0.496, "birefringence_at_589_nm": 0.533, "abbe_number": null, "onset_of_direct_absorption_at_1_per_μm_eV": 1.89, "onset_above_band_gap_eV": 1.01, "onset_of_direct_absorption_at_10_per_μm_eV": 1.94, "direct_absorption_at_589_nm_per_μm": 44, "efficiency_of_an_ideal_solar_cell_0.5_μm_thick_by_direct_absorption_percent": 9.1}, "structure": {"cell": {"a": 8.52, "c": 7.802}, "sites": [["K", "4c", 0, 0.5, 0], ["Pb", "2a", 0, 0, 0], ["Sn", "2b", 0, 0, 0.5], ["Te", "8i", 0.1859, 0.1859, 0.2873]], "relaxed_in": "r²SCAN+rVV10", "starting_structure": "a calculated one from the Alexandria database"}, "ground_state": {"method": "r²SCAN+rVV10", "program": "dft", "energy_above_hull_meV_per_atom": 12, "magnetic_order": "none"}, "notes_on_the_results": {"notes": ["Every transition is moved up by 0.42 eV, which makes the least direct gap 1.75 eV, as in HSE06. The band gap in HSE06 is 0.89 eV, and without phonons nothing is absorbed between the two.", "The transition across r²SCAN+rVV10's least direct gap, at a point near k = (0, 0, 0.75), is forbidden or nearly so: its Kane energy 2|p|²/m is under 0.01 eV. The first transition at that point whose mean Kane energy is 1 eV or more lies 0.49 eV higher.", "The polarisations' onsets lie close together: their spread, from where one reaches 1 per μm to where all do, is 0.01 eV.", "Up to 9 eV, the mean ε₂, smoothed by 0.1 eV, has peaks of 11 at 2.1 eV, 9.8 at 3.3 eV and 12 at 4.0 eV.", "Light of 589 nm lies above the direct gap, so the index there is the real part of a complex one, which we haven't tested and which can change fast with the wavelength. The mean index doesn't rise from 656 nm to 486, where it is 4.26 and 3.36, so it has no Abbe number.", "Sunlight (AM1.5G) offers 52.1 mA/cm² above the band gap of 0.89 eV, of which a film 500 nm thick on a mirror, with no reflection at its front, absorbs 17.4 by direct transitions. With only the radiative loss of a perfect absorber with that gap, a film's efficiency would be 9.1%. With so indirect a gap a real film also absorbs with a phonon's help, as silicon does, and could be far more efficient.", "Spin–orbit coupling, which is left out, narrows the least direct gap by 0.23 eV, and may move the onsets by as much."]}, "run_times": {"this_property": ["HSE06 single point with band energies (8 atoms, 4×4×4 k-mesh, bands at 3 k-points): 35 s on 16 vCPUs (Intel Xeon).", "r²SCAN+rVV10 single point with independent-particle optics (8 atoms, 5×5×5 k-mesh, 104 bands, k·p interpolation between the k-points): 72 s on 4 vCPUs (Intel Xeon).", "r²SCAN+rVV10 single point with independent-particle optics (8 atoms, 5×5×5 k-mesh, 1 k-point for the optics, 14 empty bands): 37 s on 4 vCPUs (Intel Xeon).", "Together these used 17 vCPU-minutes."]}}